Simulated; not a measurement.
{"formula": "Sn5SbSe4", "space_group": "I4/m", "property": "Bader charges", "method": {"name": "r²SCAN+rVV10, with Bader's analysis of the density", "program": "our DFT code", "known_error": "In our tests on over 100 crystals, our DFT code's and VASP's mean charges of an element differed by 0.01 e in the median, and by about 0.3 e at most, in perchlorates, where our DFT code's match a calculation with all the electrons."}, "notes": ["Sites are numbered by element in the order of the structure's list, and are given only where an element's atoms differ by 0.05 e or more.", "A Bader charge is not an oxidation state: in a salt it's usually smaller, and in an alloy it also counts how the atoms share the space.", "Our own script averages the atoms' charges, and gives any maximum of the density on a bond between two like atoms of a non-metal or metalloid to those atoms.", "Electrons between the atoms, as in an electride, count as an atom's unless the density has a maximum there.", "The values leave out spin–orbit coupling."], "values": {"mean_charges_e": {"Sn": 0.81, "Sb": -0.5, "Se": -0.89}, "charges_of_unlike_sites_e": {"Sn1": 0.75, "Sn2": 0.83}, "mean_basin_volumes_Å3": {"Sn": 24.0, "Sb": 32.2, "Se": 29.8}}, "structure": {"cell": {"a": 9.545, "c": 5.957}, "sites": [["Sn", "2a", 0, 0, 0], ["Sn", "8h", 0.1996, 0.3945, 0], ["Sb", "2b", 0, 0, 0.5], ["Se", "8h", 0.1059, 0.7059, 0]], "relaxed_in": "r²SCAN+rVV10", "starting_structure": "a calculated one from the Alexandria database"}, "ground_state": {"method": "r²SCAN+rVV10", "program": "our DFT code", "energy_above_hull_meV_per_atom": 57, "magnetic_order": "none"}, "run_times": {"this_property": ["Our DFT code, r²SCAN+rVV10 single point with Bader charges (10 atoms, 320 k-points): 12 s on 16 vCPUs (Intel Xeon)."]}}